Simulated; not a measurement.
{"formula": "LiBiAs2O7", "space_group": "C2", "property": "orbital make-up of the electronic states", "method": {"name": "r²SCAN, with Löwdin's projections of the states", "program": "our DFT code", "known_error": "In our tests on 61 crystals, our DFT code and VASP agreed within 0.05 eV on a centre and 1 point on a share nine times in ten, but another choice of orbitals often changes a share by 10 to 60% of itself, and typically moves a centre by 0.1 eV, or by 0.3 for an early metal's d and 0.7 for a metal's p."}, "notes": ["Our DFT code projects the states on free atoms' orbitals, made orthogonal by Löwdin's method, and our own script averages over energy, so counts and shares are approximate.", "A shell's centre is the mean energy of the middle 80% of its filled states, over all its element's atoms, and its marks are the means around their 10% and 90% points. Its count includes its share of the bonds, so a formally empty shell has one too.", "What a shell has below the lowest energy that is counted, as in the 2s bands of N, O and F, is left out, so its count can be short.", "Energies are from the valence-band top, and states are counted down to −12 eV, or −17 for Bi 6s and As 4s. A shell may have gaps between its marks, so its centre is a mean and needn't be a level. Weight in a distant band can pull a mark far out, and the centre too.", "The shares of the highest filled and the lowest empty state are means over any states that are degenerate with them. Those within 0.3 eV can differ, since a flatter band nearby can outweigh that state.", "The rest of the states lies in shells that aren't named, such as most elements' outer s, or in no orbital, as between the atoms. Most metals' empty p shells aren't projected on, so their neighbours' counts and shares take in part of that weight.", "These states are calculated without spin–orbit coupling, which would split Bi 6p.", "The remaining notes are on the crystal's structure and ground state.", "With spin–orbit coupling a gap in r²SCAN is usually too narrow, so it needn't be nearer the real one than the gap without."], "structure": {"cell": {"a": 6.845, "b": 8.982, "c": 4.835, "beta": 99}, "sites": [["Li", "2a", 0, 0, 0], ["Bi", "2a", 0, 0.611, 0], ["As", "4c", 0.2326, 0.3191, 0.4157], ["O", "2b", 0, 0.3705, 0.5], ["O", "4c", 0.1212, 0.8072, 0.2721], ["O", "4c", 0.2206, 0.1614, 0.2292], ["O", "4c", 0.2254, 0.9703, 0.7669]], "relaxed_in": "r²SCAN", "starting_structure": "a calculated one from the Alexandria database"}, "values": {"filled_shells": {"Bi 6s": {"electrons_per_atom": 1.8, "centre_eV": -7.95, "lower_mark_eV": -10.8, "upper_mark_eV": -0.4}, "Bi 6p": {"electrons_per_atom": 1.2, "centre_eV": -4.28, "lower_mark_eV": -6.9, "upper_mark_eV": -2.2}, "As 4s": {"electrons_per_atom": 0.5, "centre_eV": -9.04, "lower_mark_eV": -10.8, "upper_mark_eV": -6.4}, "As 4p": {"electrons_per_atom": 1.2, "centre_eV": -5.22, "lower_mark_eV": -8.0, "upper_mark_eV": -2.9}, "O 2p": {"electrons_per_atom": 5.0, "centre_eV": -2.92, "lower_mark_eV": -6.7, "upper_mark_eV": -1.0}}, "shares_within_0.3_eV_of_the_valence_band_top_percent": {"O 2p": 79, "Bi 6s": 16, "As 4p": 1, "Bi 6p": 1, "the rest": 3}, "shares_within_0.3_eV_of_the_conduction_band_bottom_percent": {"Bi 6p": 41, "O 2p": 23, "As 4s": 17, "As 4p": 4, "the rest": 15}, "shares_of_the_highest_filled_state_percent": {"O 2p": 80, "Bi 6s": 16, "Bi 6p": 1, "As 4p": 1, "the rest": 2}, "shares_of_the_lowest_empty_state_percent": {"Bi 6p": 49, "O 2p": 21, "As 4s": 12, "As 4p": 4, "the rest": 14}}, "ground_state": {"method": "r²SCAN", "program": "our DFT code", "energy_above_hull_meV_per_atom": 44, "magnetic_order": "none"}, "notes_on_the_results": {"notes": ["The remaining notes are on the crystal's structure and ground state.", "Without spin–orbit coupling, a wide gap in r²SCAN of an oxide of Bi is typically within about 10% of the measured edge of absorption."]}, "run_times": {"this_property": ["Our DFT code, r²SCAN single point with density of states (11 atoms, 150 k-points, 1,200-point k-mesh for the density of states): 70 s on 16 vCPUs (Intel Xeon)."]}}